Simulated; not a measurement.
{"formula": "AgPdZr2F11", "space_group": "C2/m", "property": "phonon spectrum", "method": {"name": "harmonic phonons by finite displacements in r²SCAN", "program": "Our DFT code for the forces and phonopy 4.13 for the interpolation, with our own scripts for the force constants and sums", "known_error": "In our tests of r²SCAN, 11 of 136 crystals with a measured structure had an imaginary mode, and in 7 crystals whose lowest mode was at 20i to 73i cm⁻¹, VASP's lay within 9 cm⁻¹ of it."}, "notes": ["The force constants are from frozen waves at 8 distinct wavevectors, on a superlattice that is at least 11 Å across.", "Its magnetic state has less symmetry than its space group, as has any distortion that comes with it, which can split modes, and where it makes two kinds of one named point, the softer is listed.", "The LO–TO splitting is from Born charges and ε∞ found by perturbation theory in our DFT code with PBEsol+U, on the crystal as relaxed in PBEsol+U, with a U of 3.5 eV on Pd, so the longitudinal modes and the highest frequency are less sure than the rest.", "The optical frequencies at Γ are without the shift of the longitudinal modes.", "The zone's boundary is listed only where a wave doubles the cell.", "The dispersion's lines are in the reciprocal axes of the conventional cell, and run from Γ up to the wave that doubles the primitive cell. A point with * is interpolated, which is least sure for the lowest branches, and can make a real mode imaginary. At ζ = 0 the longitudinal modes have their shift for that direction. The moments make some equivalent directions unlike. Each line is only one of those, and its indices don't say which.", "A negative frequency is an imaginary one.", "Wavevectors q are in the reciprocal axes of the conventional cell.", "The remaining notes are on the crystal's structure and ground state.", "r²SCAN can choose the wrong magnetic order, or give one to a crystal that really has none."], "caution": "Some of these results are doubtful; see the notes after them.", "structure": {"cell": {"a": 9.461, "b": 6.992, "c": 7.842, "beta": 116.26}, "sites": [["Ag", "2a", 0, 0, 0], ["Pd", "2c", 0, 0, 0.5], ["Zr", "4i", 0.4931, 0, 0.7638], ["F", "2d", 0, 0.5, 0.5], ["F", "4g", 0, 0.3361, 0], ["F", "4i", 0.2555, 0, 0.6539], ["F", "4i", 0.2767, 0, 0.1078], ["F", "8j", 0.0171, 0.2151, 0.3081]], "relaxed_in": "r²SCAN", "starting_structure": "a measured one from the Crystallography Open Database"}, "values": {"has_imaginary_modes": null, "highest_frequency_cm-1": 646, "optical_frequencies_at_gamma_cm-1": [-15, 31, 37, 73, 81, 82, 106, 110, 112, 115, 118, 129, 131, 152, 160, 167, 176, 189, 201, 203, 217, 221, 240, 246, 253, 254, 266, 322, 336, 374, 378, 378, 427, 448, 452, 459, 487, 503, 532, 568, 601, 616], "highest_longitudinal_frequency_at_gamma_cm-1": 646, "frequencies_at_zone_boundary_cm-1": {"q = (1, 0, 0)": [-3, 32, 34, 39, 51, 59, 90, 95, 99, 104, 110, 119, 120, 130, 130, 131, 146, 147, 160, 174, 175, 194, 200, 204, 229, 239, 253, 257, 257, 284, 326, 338, 374, 379, 382, 429, 447, 452, 488, 500, 528, 547, 565, 608, 618], "q = (1/2, 1/2, 0)": [22, 24, 47, 59, 61, 74, 80, 96, 99, 100, 109, 115, 118, 120, 123, 137, 140, 149, 159, 173, 190, 192, 205, 218, 219, 228, 239, 256, 257, 279, 325, 337, 372, 381, 382, 449, 449, 459, 466, 517, 522, 524, 602, 607, 624], "q = (1/2, 1/2, 1/2)": [24, 36, 52, 56, 62, 76, 79, 80, 90, 99, 109, 118, 122, 125, 130, 138, 153, 167, 174, 193, 195, 202, 207, 209, 222, 226, 245, 260, 263, 267, 292, 321, 376, 386, 396, 425, 440, 470, 474, 517, 531, 549, 578, 608, 620], "q = (0, 0, 1/2)": [31, 37, 37, 47, 51, 54, 67, 77, 79, 103, 108, 109, 112, 120, 134, 145, 151, 159, 189, 190, 200, 205, 211, 218, 228, 233, 242, 253, 260, 292, 295, 311, 373, 384, 427, 433, 442, 445, 478, 487, 504, 579, 579, 610, 625], "q = (1, 0, 1/2)": [34, 44, 48, 59, 66, 68, 91, 94, 107, 109, 112, 112, 118, 124, 128, 130, 138, 143, 176, 185, 191, 197, 198, 210, 239, 242, 258, 259, 269, 279, 292, 314, 375, 384, 401, 428, 433, 445, 488, 503, 528, 548, 575, 602, 633]}, "dispersion_cm-1": {"(ζ, 0, 0)": {"ζ = 0": [-15, 0, 0, 0, 31, 37, 73, 81, 82, 106, 112, 114, 115, 118, 129, 132, 152, 160, 167, 176, 200, 201, 203, 221, 221, 240, 246, 254, 254, 267, 322, 336, 374, 378, 378, 427, 448, 452, 459, 502, 503, 568, 601, 607, 646], "ζ = 1/2*": [20, 25, 30, 39, 46, 59, 78, 94, 96, 99, 102, 108, 117, 123, 126, 134, 145, 150, 166, 177, 180, 200, 211, 215, 239, 240, 253, 253, 255, 263, 326, 338, 374, 380, 380, 429, 449, 452, 471, 498, 523, 543, 592, 611, 631], "ζ = 1": [-3, 32, 34, 39, 51, 59, 90, 95, 99, 104, 110, 119, 120, 130, 130, 131, 146, 147, 160, 174, 175, 194, 200, 204, 229, 239, 253, 257, 257, 284, 326, 338, 374, 379, 382, 429, 447, 452, 488, 500, 528, 547, 565, 608, 618]}, "(0, ζ, 0)": {"ζ = 0": [-15, 0, 0, 0, 31, 37, 73, 81, 86, 106, 110, 115, 115, 126, 129, 131, 160, 166, 167, 176, 189, 201, 204, 217, 221, 240, 246, 253, 254, 266, 322, 340, 374, 378, 380, 448, 452, 459, 487, 503, 532, 567, 568, 601, 616], "ζ = 1/2*": [19, 31, 37, 50, 66, 73, 91, 94, 94, 103, 106, 117, 119, 121, 126, 132, 140, 153, 163, 177, 186, 198, 200, 209, 217, 218, 229, 256, 274, 280, 324, 338, 373, 380, 380, 448, 449, 452, 486, 517, 537, 539, 570, 609, 615], "ζ = 1": [-3, 32, 34, 39, 51, 59, 90, 95, 99, 104, 110, 119, 120, 130, 130, 131, 146, 147, 160, 174, 175, 194, 200, 204, 229, 239, 253, 257, 257, 284, 326, 338, 374, 379, 382, 429, 447, 452, 488, 500, 528, 547, 565, 608, 618]}, "(0, 0, ζ)": {"ζ = 0": [-15, 0, 0, 0, 37, 42, 73, 81, 82, 106, 112, 112, 115, 118, 129, 143, 152, 160, 168, 176, 197, 201, 203, 217, 221, 240, 246, 254, 260, 290, 322, 336, 374, 378, 415, 427, 448, 459, 473, 487, 503, 568, 594, 601, 620], "ζ = 1/4*": [19, 26, 29, 34, 47, 63, 66, 77, 90, 96, 100, 110, 113, 123, 133, 148, 148, 156, 178, 184, 192, 206, 207, 220, 222, 239, 249, 254, 257, 291, 308, 324, 375, 381, 420, 430, 447, 451, 476, 487, 504, 572, 588, 606, 623], "ζ = 1/2": [31, 37, 37, 47, 51, 54, 67, 77, 79, 103, 108, 109, 112, 120, 134, 145, 151, 159, 189, 190, 200, 205, 211, 218, 228, 233, 242, 253, 260, 292, 295, 311, 373, 384, 427, 433, 442, 445, 478, 487, 504, 579, 579, 610, 625]}}, "density_of_states": {"bin_width_cm-1": 40, "percent_of_modes": [5, 10, 14, 11, 9, 10, 8, 2, 2, 6, 3, 5, 4, 4, 2, 5, 0], "percent_imaginary": "<0.1"}, "mean_frequency_cm-1": null, "zero_point_energy_meV_per_atom": null, "vibrational_entropy_J_per_K_mol_atoms": null, "isochoric_heat_capacity_J_per_K_mol_atoms": null}, "ground_state": {"method": "r²SCAN", "program": "our DFT code", "energy_above_hull_meV_per_atom": 22, "magnetic_order": "antiferromagnetic"}, "notes_on_the_results": {"notes": ["It isn't settled whether any mode is imaginary. The lowest calculated mode is 15i cm⁻¹ at Γ. That mode's stiffness is within the calculation's noise of zero. It has 100% of its kinetic energy on F. F moves furthest.", "The sums over the modes don't count as values, since they need every mode to be real, which is in doubt. With every imaginary mode taken as a real one of the same size, the sums over the zone give a mean frequency of 251 cm⁻¹, a zero-point energy of 46.8 meV per atom, and at 298 K an entropy of 29.2 and a heat capacity of 21.4 J/(K·mol of atoms). The lowest gap in the spectrum runs from 340 to 372 cm⁻¹.", "The forces are those of its calculated antiferromagnetic order at 0 K.", "The remaining notes are on the crystal's structure and ground state.", "Without a U, the gap in r²SCAN of a compound with moments on an open d shell can be several times too narrow."]}, "run_times": {"this_property": ["Our DFT code, r²SCAN single point, 226 runs (spin-polarised): from 42 s (30 atoms, 64 k-points) to 3.4 min (60 atoms, 32 k-points) on 16 vCPUs (AMD EPYC), summing to 6.6 h.", "Our DFT code, PBEsol+U single point, 2 runs (30 atoms, spin-polarised): 13 s (24 k-points) and 34 s (96 k-points) on 16 vCPUs (AMD EPYC).", "Our DFT code, PBEsol+U relaxation (30 atoms, 24 k-points, spin-polarised, 6 steps): 24 s on 16 vCPUs (AMD EPYC).", "Our DFT code, PBEsol+U single point with band energies, 2 runs (30 atoms, 96 k-points, spin-polarised): 47 s (bands at 68 k-points) and 72 s (bands at 117 k-points) on 16 vCPUs (AMD EPYC).", "Our DFT code, PBEsol+U DFPT permittivity and Born charges with their ground state (30 atoms, 60 k-points, 160-point k-mesh for the field's response in a reduced basis, spin-polarised): 13 min on 32 vCPUs (AMD EPYC).", "phonopy, phonon spectrum and thermal properties from given force constants (15 atoms): 7 s on 4 vCPUs (AMD EPYC).", "phonopy, phonon density of states from given force constants (15 atoms): 3 s on 4 vCPUs (AMD EPYC).", "phonopy, phonon dispersion from given force constants (15 atoms): 1 s on 4 vCPUs (AMD EPYC).", "Together these used 113 vCPU-hours."]}}